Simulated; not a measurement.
{"formula": "Cr3Rh4", "space_group": "C2/m", "property": "magnetic ground state among collinear orders", "method": {"name": "r²SCAN", "program": "dft", "known_error": "On metals of V to Ni other than oxides and halides in our tests, it told rightly whether a magnet has a net moment or is an antiferromagnet in 82 of 96, made strong magnets' net moments 14% too large on average, and gave moments to 13 of 22 that have no magnetic order. Its competing phases and elements may have used any of our builds. Put on one zero, their energies agreed within 0.13 meV per atom in nine of ten, but about one magnetic run in fifty ended in another state."}, "notes": ["The moments are spins alone, and a site's is that within a sphere whose radius is about 0.4 of its atom's shortest bond.", "A label such as Cr1 counts that element's sites, in the structure's order.", "The polarisation is averaged over about 0.1 eV.", "Moments that are too large can reverse the polarisation's sign, as they do in iron.", "r²SCAN puts the magnetic metals Cr, Fe and Co too low in energy beside many of their compounds, so one that has been made can seem unstable, most of all where that element is among its competing phases.", "In our tests r²SCAN made most magnetic metals' net moments too large, a few by over half. A weak moment can be several times too large, and even a large one may not be real.", "r²SCAN's large moments on Cr made several metals' volumes over 5% too large in our tests."], "caution": "Some of these results are doubtful; see the notes after them.", "structure": {"cell": {"a": 8.475, "b": 3.817, "c": 5.984, "beta": 99.41}, "sites": [["Cr", "2a", 0, 0, 0], ["Cr", "4i", 0.2903, 0, 0.8449], ["Rh", "4i", 0.1398, 0, 0.4217], ["Rh", "4i", 0.4203, 0, 0.2747]], "relaxed_in": "r²SCAN", "starting_structure": "a calculated one from the Alexandria database"}, "values": {"magnetic_order": "ferrimagnetic", "kind_of_order_is_decided_in_this_method": true, "net_moment_μB_per_formula_unit": 2.03, "magnetisation_T": 0.25, "site_moments_μB": {"Cr1": -2.81, "Cr2": 2.72, "Rh1": -0.19, "Rh2": -0.23}, "spin_polarisation_at_fermi_level_percent": 18, "list_of_orders": [{"order": "the ground state's order (spins opposed in all of the Cr1–Cr2 pairs at 2.67 Å, all at 2.77 Å, none of the Cr2–Cr2 pairs at 4.50 Å and all of the Cr1–Cr2 pairs at 5.25 Å)", "energy_meV_per_magnetic_atom": 0}, {"order": "spins opposed in all of the Cr1–Cr2 pairs at 2.67 Å, none at 2.77 Å, all of the Cr2–Cr2 pairs at 4.50 Å and none of the Cr1–Cr2 pairs at 5.25 Å", "energy_meV_per_magnetic_atom": 44}, {"order": "spins opposed in half of the Cr1–Cr2 pairs at 2.67 Å, all at 2.77 Å, half of the Cr2–Cr2 pairs at 4.50 Å and none of the Cr1–Cr2 pairs at 5.25 Å", "energy_meV_per_magnetic_atom": 50}]}, "ground_state": {"method": "r²SCAN", "program": "dft", "energy_above_hull_meV_per_atom": 88}, "notes_on_the_results": {"notes": ["By their coarse meshes of k-points, the list's energies can be several meV off.", "Spins are opposed in all of the Cr1–Cr2 pairs at 2.67 Å and in all at 2.77 Å.", "This is the lowest state found from 14 collinear starts. The list's distances and energies, per Cr, are from rougher runs with fewer k-points, on the structure relaxed from parallel spins. Some spins of a parallel start turned over by themselves, so there is no relaxed parallel state to compare with. The list leaves out further states, from +53 up."]}}